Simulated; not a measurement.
{"material": "amorphous Si₁O₀.₄₄N₁.₀₄ on GaP", "family": "amorphous insulators on silicon, germanium and other cubic channels", "design": {"channel": "GaP", "host": "Si", "guest": null, "share": 0.4, "nitrogen": 0.7}, "what": "band alignment of amorphous Si₁O₀.₄₄N₁.₀₄ and GaP(001), as the mean of 10 stacks", "method": "A stack is periodic, with two abrupt interfaces on GaP(001), and has no native oxide, interlayer, hydrogen or fixed charge. Both of the channel's faces end in Ga. The insulator has just enough extra anions to take the electrons of the faces' cut bonds. The insulator was melted and quenched between the faces by the learned potential PET-MAD, with every mass set to 25 u, under restraints that keep the channel whole, its back bonds free of anions, the anions apart and the film unpolarised. Then r²SCAN relaxed it for up to about eight steps at one k-point, with the channel's inner planes held, and lined up the two sides by the potentials at their atoms. The insulator's edges are medians over 5 cells of the glass alone, which PET-MAD quenched and r²SCAN relaxed. They are from PBE0 with 1/ε∞ of exact exchange, in one snapshot of PET-MAD's zero-point and 300 K vibrations. The channel's edges are HSE06's at r²SCAN's lattice, with the valence edge raised as spin–orbit coupling raises r²SCAN's. The code is our DFT code, but for the channel's lattice and spin–orbit shift and the glass's ε∞, which are VASP's. The optical permittivity is from r²SCAN in VASP.", "check_against_measurements": {"summary": "This method failed its check, against internal photoemission from one group on 12 channels and photoemission from seven groups on silicon. Between channels, a change in the insulator's conduction edge over the channel's valence edge was 0.68 eV off (root mean square), where 0.5 was allowed and predicting no change gives 0.70. A change of insulator was 0.69 eV off for electrons, against 0.64, and 0.87 for holes, against 0.92. Without silica, both were about twice as far off as predicting no change. Against internal photoemission, the conduction edges of insulators other than silica lay 0.5 eV too low on silicon, on average, and 0.5 eV too high on germanium. Barriers for holes were 0.7 eV too high on average, and Al₂O₃'s and HfO₂'s on silicon 0.9 to 2.3 eV too high. Nine of the alloy channels weren't compared, SiGe among them. The channel's gap, which the barrier for electrons subtracts, is unchecked, as are the density, the permittivity and the bonds.", "properties": {}}, "caveats": ["The potential feels no long-range field, and it sets where the ions near the interface end up, and so the interface's dipole. Melting eight pairs again in r²SCAN moved their mean barriers by up to 0.7 eV, and the standard errors leave that out.", "A stack has a gap if r²SCAN gives it over 0.3 eV at its one k-point. The others are averaged in, and the mean is unsound if they are the majority.", "By our own rule, a cell is partly crystallised if its cations' strongest Bragg peak is over half a perfect crystal's. Glassy ones have 0.15 to 0.4 of it, and some lie between.", "The hybrid's gaps of these glasses can miss those of real films by about 2 eV either way. Silica's is 9.9 eV against a measured 8.9 (Afanas'ev and Stesmans, 2000)."], "percent_of_stacks_with_a_gap": 70.0, "channel_gap_ev": 2.237, "values": {"electron_barrier_ev": 2.337, "hole_barrier_ev": 1.214, "insulator_gap_ev": 5.788, "density_g_cm3": 2.609, "optical_permittivity": 3.225}, "standard_errors_of_sampling": {"electron_barrier_ev": 0.237, "hole_barrier_ev": 0.121, "insulator_gap_ev": 0.233, "density_g_cm3": 0.05, "optical_permittivity": 0.064}, "standard_deviation_between_stacks_ev": 0.367, "with_the_glass_edges_from": {"r2scan": {"electron_barrier_ev": 1.676, "hole_barrier_ev": -0.014}, "hse06": {"electron_barrier_ev": 1.919, "hole_barrier_ev": 0.638}, "dielectric_dependent_pbe0_at_rest": {"electron_barrier_ev": 2.467, "hole_barrier_ev": 1.35}}, "partly_crystallised_but_counted_with_the_rest": {"stacks": "0 of 10", "cells_of_the_glass": "0 of 5"}, "definitions": "The barrier for holes is the channel's valence edge less the insulator's, and that for electrons is the insulator's conduction edge less the channel's. By our own rule, the glass's valence edge passes over one filled level for every 20 anions, which in oxides usually puts it 0.2 to 0.7 eV under the highest, and with nitrogen can put it further. Its conduction edge passes over up to as many empty levels that are spread over fewer than ten atoms.", "run_times": ["r²SCAN and HSE06 on the channel's crystal in our DFT code (8 atoms): 15 s on 16 vCPUs (AMD EPYC).", "melt, quench and vibrations of the glass with PET-MAD, 6 runs (129 atoms): 2,822 to 3,154 s each on 4 vCPUs (AMD EPYC).", "r²SCAN relaxation of the glass in our DFT code, 5 runs (129 atoms): 83 to 142 s each on 16 vCPUs (AMD EPYC, Intel Xeon).", "levels of the glass in our DFT code, once with HSE06 and twice with dielectric-dependent PBE0, 5 runs (129 atoms): 141 to 441 s each on 16 vCPUs (AMD EPYC, Intel Xeon).", "r²SCAN relaxation of the glass in our DFT code, with no result: 363 s on 16 vCPUs (Intel Xeon).", "melt and quench of the insulator on the channel with PET-MAD, 10 runs (248 atoms): 1,281 to 1,720 s each on 16 vCPUs (AMD EPYC).", "r²SCAN relaxation of the stack in our DFT code, 10 runs (248 atoms): 133 to 294 s each on 16 vCPUs (AMD EPYC, Intel Xeon)."]}